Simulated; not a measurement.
{"material": "amorphous SiO₂/largely crystalline HfO₂ with an oxide layer of 50% B and 50% Pa, at 3.6×10¹⁴ cations/cm²", "family": "thinner and thicker dipole layers between amorphous silica and largely crystalline hafnia", "design": {"dopant": "Pa", "codopant": "B", "share": 50, "cations": 4}, "added_cations_1e14_per_cm2": {"B": 1.81, "Pa": 1.81}, "method": "Learned potentials made this structure. NEP89 quenched the two films, and PET-MAD relaxed them, and then, with every mass set to 25 u, melted the middle of the stack at 5000 K, held it at 3200 K for 4.5 ps, cooled it to 1400 K in 9 ps and then to 100 K, and relaxed it. r²SCAN at 500 eV (PAW, Γ point, dipole correction) then relaxed it for up to 12 steps, towards 0.12 eV/Å. Atoms tagged 0 stayed where the potentials put them, and those tagged 2 moved as one body. The undoped stacks' and crystalline oxides' values were calculated beforehand in the DFT code, with the same PAW files. A threshold shift is the vacuum step of a blank, which is the same stack with a layer of HfO₂, less this stack's. The blank's layer has as many cations as this one. What HSE06 adds to the blank is taken from a blank with eight. No cell was tested for whether bonds still join the silica to the hafnia.", "check_against_measurements": "At this dose the method failed its check. With La, Al and Y, mean shifts from the blank were 0.165 V off, where predicting no shift gives 0.166, though the three came out in the measured order. From the stack with no layer, which wasn't the check's zero, they were 0.05 V off. The measured values were interpolated or scaled from other doses, and the other elements and quantities are unchecked at this one. No measured shift was compared for B. No measured shift was compared for Pa.", "limits": "There is no silicon channel, gate metal or fixed charge, and the layer was put at the interface by hand. The potentials have no explicit long-range electrostatics. PET-MAD's energies favour large dipoles more than r²SCAN's do, so it probably exaggerates differences between layers. The slab's free faces can set its gap. The melt's height is fixed by an assumed volume for each oxide, which the added thickness mostly repeats.", "note": "This is one small glass. Its step scatters from glass to glass by 0.6 to 1.2 V, depending on the layer, so only the mean of many is a prediction. A state's shares are as the DFT code divides it among the atoms, and another division would give other shares.", "zero_of_the_shifts": "The blank only adds HfO₂ to HfO₂, which should shift nothing, yet its vacuum step lies 0.21 ± 0.05 V from that of the stack with no layer, for an unknown cause. So the zero of these shifts is unsure by about that much, and those from the blank were mostly more negative than the measured ones.", "threshold_shift_of_all_cells_V": {"mean": -0.231, "standard_error": 0.065, "cells": 126, "mean_from_the_stack_with_no_layer": -0.014}, "r2SCAN": {"vacuum_step_hafnia_less_silica_eV": -1.751, "slab_gap_eV": 3.099, "highest_filled_state_shares": {"O": 0.95, "Si": 0.01, "Hf": 0.03, "B": 0.0, "Pa": 0.01}, "lowest_empty_state_shares": {"O": 0.1, "Si": 0.0, "Hf": 0.01, "B": 0.0, "Pa": 0.89}, "threshold_shift_V": 0.24, "largest_force_left_eV_per_angstrom": 0.08, "dopants": {"B": {"effective_coordination_number": 2.88, "oxygen_bond_angstrom": 1.369, "share_of_its_oxygens_on_Si": 0.6, "share_of_its_oxygens_on_Hf": 0.2}, "Pa": {"effective_coordination_number": 5.79, "oxygen_bond_angstrom": 2.216, "share_of_its_oxygens_on_Si": 0.46, "share_of_its_oxygens_on_Hf": 0.69}}, "Si_O_Si_bridges": 40, "oxygens_on_one_Si": 16, "O_O_bonds": 0}, "structure_from_the_learned_potentials": {"cell_angstrom": [10.5, 10.5, 28.0], "elements": "O O O O O O Si O Si Si Si O O O O O Si Si Si O O O O O O Si Si Si O O O Si O O O O Si O O O O Si O O O O Si Si O O Si Si O O Si O O O O O Si Si Si Si O O O Si O O O Si O O Hf O O Hf O Hf O O O Hf O Hf O O O O Hf O Hf Hf Hf Hf O O O O O O Hf O O O Hf O Hf O O O O Hf O O Hf Hf O O O Hf O O Hf O Hf O O O Hf Hf O O O Hf Hf O O O O Hf O O O B B O Pa O O O Pa O O O", "tags": "101110011011010001010010011000100001011110010000100011110011111001010101211122122221221112212111211211222111121122221212211221122111221221112221111111111111", "positions_angstrom": [[8.186, 2.644, 9.868], [5.072, 6.774, 6.479], [6.727, 8.39, 10.893], [3.134, 3.33, 16.928], [9.346, 8.465, 10.93], [7.881, 7.636, 6.142], [1.552, 8.604, 6.484], [4.328, 7.775, 9.495], [4.081, 6.127, 9.659], [4.148, 9.952, 6.317], [6.219, 7.737, 15.288], [2.886, 5.895, 10.715], [2.979, 3.093, 6.386], [4.257, 2.401, 12.479], [3.766, 5.393, 8.209], [9.77, 1.144, 8.574], [4.413, 2.364, 6.618], [4.731, 6.343, 13.412], [8.202, 1.289, 8.978], [5.683, 5.957, 10.085], [1.189, 4.68, 7.968], [5.832, 3.13, 6.31], [1.877, 1.422, 12.131], [2.469, 7.542, 7.349], [9.342, 5.638, 5.421], [0.417, 8.344, 10.518], [3.478, 1.065, 11.95], [9.357, 4.074, 5.868], [6.7, 7.83, 8.334], [0.802, 9.751, 7.348], [0.744, 6.936, 9.761], [0.252, 5.694, 8.829], [4.373, 0.968, 5.77], [9.897, 6.681, 7.829], [2.63, 5.498, 5.886], [8.868, 3.779, 12.099], [3.447, 0.871, 8.771], [2.564, 3.755, 14.065], [0.702, 9.784, 9.854], [5.046, 3.604, 14.885], [0.075, 2.501, 13.192], [7.42, 2.819, 6.59], [1.883, 1.278, 8.588], [0.418, 4.62, 15.5], [0.444, 3.66, 5.78], [4.423, 2.023, 8.206], [1.805, 4.212, 6.511], [0.62, 0.262, 8.587], [4.879, 8.66, 15.35], [3.784, 10.035, 7.91], [9.432, 7.019, 6.289], [6.34, 7.835, 6.756], [3.948, 10.417, 12.968], [9.817, 4.788, 9.786], [5.95, 7.572, 9.749], [1.581, 8.266, 11.639], [8.34, 2.939, 5.182], [7.462, 1.465, 7.523], [3.902, 7.413, 12.521], [3.75, 0.73, 10.377], [4.119, 3.633, 13.526], [9.38, 3.476, 10.586], [2.453, 6.929, 11.945], [3.541, 6.37, 6.934], [8.438, 3.956, 7.266], [7.797, 0.003, 9.87], [2.795, 9.296, 5.612], [4.91, 1.289, 18.022], [5.598, 9.187, 6.192], [7.526, 8.726, 15.195], [0.24, 7.899, 5.745], [8.002, 9.394, 11.085], [7.739, 3.032, 20.8], [1.259, 1.228, 18.964], [2.476, 6.568, 18.759], [8.817, 9.97, 17.119], [7.738, 10.033, 20.801], [3.9, 1.278, 21.297], [6.166, 6.903, 13.867], [1.235, 6.527, 22.393], [7.783, 1.28, 22.758], [10.267, 6.529, 20.999], [10.266, 3.029, 21.001], [7.368, 3.031, 18.676], [2.53, 4.778, 22.769], [1.235, 3.027, 22.393], [0.94, 10.016, 17.197], [6.306, 0.866, 18.75], [8.856, 1.261, 19.15], [7.782, 4.779, 22.756], [6.49, 3.026, 22.387], [3.569, 8.31, 19.16], [9.152, 4.778, 21.285], [2.172, 3.149, 18.682], [7.479, 6.54, 18.528], [7.593, 9.789, 18.764], [0.089, 1.277, 22.813], [6.454, 8.24, 18.595], [6.259, 6.574, 16.488], [5.343, 1.276, 22.818], [4.07, 0.159, 17.192], [2.925, 6.104, 16.903], [1.236, 10.026, 22.393], [0.088, 4.779, 22.815], [2.489, 6.531, 20.811], [1.598, 6.162, 13.062], [1.284, 2.51, 15.104], [8.277, 2.321, 13.89], [4.288, 10.493, 14.931], [10.265, 10.027, 21.002], [9.07, 6.456, 17.213], [8.788, 4.677, 19.145], [5.013, 10.027, 21.006], [6.489, 6.526, 22.386], [2.53, 1.281, 22.77], [5.342, 8.276, 22.818], [10.169, 1.1, 17.557], [9.153, 1.278, 21.285], [3.752, 1.482, 19.176], [2.488, 3.032, 20.81], [7.74, 6.531, 20.8], [10.219, 8.283, 17.249], [1.126, 8.062, 18.636], [2.53, 8.28, 22.767], [3.902, 8.277, 21.296], [8.986, 8.26, 19.141], [1.772, 6.01, 15.01], [5.342, 4.777, 22.818], [7.782, 8.279, 22.755], [6.363, 4.84, 18.424], [2.411, 9.996, 18.602], [9.949, 4.574, 17.346], [0.088, 8.276, 22.815], [5.014, 3.027, 21.006], [4.703, 4.898, 12.676], [6.49, 10.026, 22.387], [9.153, 8.277, 21.285], [0.699, 7.503, 15.738], [3.598, 4.766, 19.164], [8.622, 2.999, 17.159], [5.014, 6.526, 21.004], [3.9, 4.777, 21.297], [2.488, 10.033, 20.811], [1.023, 4.908, 18.602], [6.141, 0.736, 15.056], [0.774, 2.164, 11.994], [9.164, 2.902, 13.097], [10.082, 1.139, 15.445], [4.699, 4.734, 16.671], [5.58, 2.674, 17.474], [0.231, 2.548, 10.813], [0.709, 2.801, 17.141], [8.103, 0.272, 14.625], [2.581, 1.104, 15.118], [3.87, 6.067, 14.767], [8.051, 10.122, 12.535]]}, "structure_after_r2SCAN": {"cell_angstrom": [10.5, 10.5, 28.0], "elements": "O O O O O O Si O Si Si Si O O O O O Si Si Si O O O O O O Si Si Si O O O Si O O O O Si O O O O Si O O O O Si Si O O Si Si O O Si O O O O O Si Si Si Si O O O Si O O O Si O O Hf O O Hf O Hf O O O Hf O Hf O O O O Hf O Hf Hf Hf Hf O O O O O O Hf O O O Hf O Hf O O O O Hf O O Hf Hf O O O Hf O O Hf O Hf O O O Hf Hf O O O Hf Hf O O O O Hf O O O B B O Pa O O O Pa O O O", "tags": "101110011011010001010010011000100001011110010000100011110011111001010101211122122221221112212111211211222111121122221212211221122111221221112221111111111111", "positions_angstrom": [[8.206, 2.634, 9.883], [5.072, 6.774, 6.479], [6.74, 8.349, 10.884], [3.007, 2.9, 16.768], [9.371, 8.409, 10.857], [7.881, 7.636, 6.142], [1.552, 8.604, 6.484], [4.33, 7.753, 9.519], [4.09, 6.103, 9.655], [4.148, 9.952, 6.317], [6.277, 7.386, 15.184], [2.885, 5.826, 10.68], [2.979, 3.093, 6.386], [4.285, 2.114, 12.493], [3.766, 5.393, 8.209], [9.77, 1.144, 8.574], [4.413, 2.364, 6.618], [4.705, 6.059, 13.373], [8.202, 1.289, 8.978], [5.693, 5.922, 10.064], [1.189, 4.68, 7.968], [5.832, 3.13, 6.31], [1.88, 1.233, 12.067], [2.469, 7.542, 7.349], [9.342, 5.638, 5.421], [0.458, 8.32, 10.503], [3.467, 0.835, 11.911], [9.357, 4.074, 5.868], [6.7, 7.83, 8.334], [0.802, 9.751, 7.348], [0.791, 6.931, 9.726], [0.252, 5.694, 8.829], [4.373, 0.968, 5.77], [9.897, 6.681, 7.829], [2.63, 5.498, 5.886], [8.939, 3.664, 12.148], [3.447, 0.871, 8.771], [2.552, 3.482, 14.024], [0.744, 9.773, 9.86], [5.039, 3.321, 14.834], [0.085, 2.256, 13.165], [7.42, 2.819, 6.59], [1.883, 1.278, 8.588], [0.37, 4.217, 15.421], [0.444, 3.66, 5.78], [4.423, 2.023, 8.206], [1.805, 4.212, 6.511], [0.62, 0.262, 8.587], [4.919, 8.294, 15.246], [3.784, 10.035, 7.91], [9.432, 7.019, 6.289], [6.34, 7.835, 6.756], [3.911, 10.111, 12.852], [9.86, 4.764, 9.824], [5.956, 7.538, 9.744], [1.577, 8.171, 11.673], [8.34, 2.939, 5.182], [7.462, 1.465, 7.523], [3.887, 7.202, 12.568], [3.778, 0.621, 10.338], [4.11, 3.371, 13.477], [9.425, 3.434, 10.606], [2.433, 6.807, 11.937], [3.541, 6.37, 6.934], [8.438, 3.956, 7.266], [7.817, -0.018, 9.859], [2.795, 9.296, 5.612], [4.811, 0.847, 17.903], [5.598, 9.187, 6.192], [7.564, 8.394, 15.06], [0.24, 7.899, 5.745], [8.032, 9.332, 11.022], [7.616, 2.56, 20.669], [1.173, 0.763, 18.853], [2.295, 6.107, 18.646], [8.738, 9.588, 16.992], [7.615, 9.562, 20.67], [3.777, 0.807, 21.166], [6.185, 6.54, 13.773], [1.111, 6.056, 22.261], [7.659, 0.809, 22.626], [10.143, 6.058, 20.867], [10.142, 2.558, 20.869], [7.273, 2.583, 18.548], [2.406, 4.306, 22.637], [1.112, 2.556, 22.262], [0.868, 9.569, 17.067], [6.211, 0.437, 18.623], [8.76, 0.817, 19.034], [7.659, 4.308, 22.624], [6.366, 2.555, 22.256], [3.439, 7.833, 19.026], [9.029, 4.307, 21.154], [2.087, 2.698, 18.556], [7.385, 6.134, 18.344], [7.499, 9.358, 18.632], [-0.035, 0.806, 22.682], [6.347, 7.828, 18.486], [6.315, 6.229, 16.385], [5.219, 0.805, 22.687], [4.002, -0.285, 17.058], [2.815, 5.626, 16.812], [1.112, 9.555, 22.262], [-0.035, 4.307, 22.683], [2.365, 6.06, 20.68], [1.575, 5.954, 12.988], [1.311, 2.158, 15.067], [8.284, 2.065, 13.817], [4.278, 10.105, 14.809], [10.142, 9.556, 20.87], [9.03, 6.013, 17.087], [8.662, 4.21, 19.0], [4.89, 9.556, 20.874], [6.366, 6.055, 22.255], [2.406, 0.81, 22.638], [5.218, 7.805, 22.687], [10.113, 0.654, 17.476], [9.029, 0.807, 21.154], [3.65, 1.032, 19.043], [2.364, 2.561, 20.679], [7.616, 6.06, 20.669], [10.109, 7.861, 17.086], [0.987, 7.609, 18.502], [2.407, 7.808, 22.636], [3.778, 7.806, 21.164], [8.867, 7.811, 18.986], [1.739, 5.602, 14.909], [5.219, 4.306, 22.687], [7.658, 7.808, 22.624], [6.259, 4.418, 18.254], [2.316, 9.514, 18.475], [9.854, 4.125, 17.225], [-0.036, 7.805, 22.684], [4.89, 2.556, 20.874], [4.636, 4.636, 12.596], [6.366, 9.555, 22.256], [9.03, 7.806, 21.154], [0.667, 7.085, 15.641], [3.506, 4.302, 19.007], [8.523, 2.526, 17.027], [4.89, 6.055, 20.872], [3.777, 4.306, 21.166], [2.364, 9.562, 20.68], [0.904, 4.452, 18.516], [6.112, 0.374, 14.975], [0.787, 1.999, 11.956], [9.191, 2.696, 13.078], [10.063, 0.752, 15.342], [4.616, 4.332, 16.622], [5.44, 2.262, 17.383], [0.259, 2.467, 10.799], [0.61, 2.374, 17.076], [8.108, 0.018, 14.576], [2.578, 0.736, 15.009], [3.876, 5.736, 14.744], [8.114, 9.997, 12.5]]}, "run_times": ["melt and quench of 2 cells with the learned potential PET-MAD, 64 runs (156 atoms): 2,902 to 4,770 s each on 4 vCPUs (AMD EPYC).", "r²SCAN relaxation, 127 runs (156 atoms): 248 to 3,036 s each on 16 vCPUs (AMD EPYC, Intel Xeon).", "HSE06 single point, 4 runs (156 atoms): 382 to 562 s each on 16 vCPUs (AMD EPYC)."]}